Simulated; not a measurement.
{"formula": "MgMo2O7", "space_group": "P2_1/c", "property": "surface energy and band edges", "of": {"face": "(0 0 1)", "termination": "O, with O at 0.18 Å and MgO2 at 0.37 Å beneath it as cut"}, "method": {"name": "r²SCAN on a slab, with HSE06 for the band edges that are marked so", "program": "dft", "known_error": "In our tests on ten faces, ionisation energies were on average 0.4 eV off in HSE06 and 0.8 in r²SCAN, and up to 1.1 and 1.7 too low (MgO), and seven faces' affinities 0.3 and 0.4 eV off on average, and up to 0.9 and 1.2; the surface energy is untested."}, "notes": ["The band edges are the crystal's own, and leave out the face's states in the gap.", "The cut breaks 4.3 Mg–O (2.11 Å) bonds per nm², for the two new faces together.", "The slab is bare and stoichiometric. A learned potential (PET-OMat) chose its cut and starting positions, from which r²SCAN relaxed it, with its middle held. A reconstruction may have been missed.", "The remaining notes are on the crystal's structure and ground state.", "In a wide-gap oxide of Ti, V, Nb, Ta, Mo or W, the gap in r²SCAN is typically 0 to 15% below the measured edge of absorption, by our tests."], "structure": {"cell": {"a": 8.139, "b": 5.708, "c": 15.038, "beta": 114.98}, "sites": [["Mg", "4e", 0.0145, 0.1271, 0.41], ["Mo", "4e", 0.2469, 0.626, 0.3633], ["Mo", "4e", 0.2914, 0.1341, 0.1276], ["O", "4e", 0.1102, 0.6133, 0.2388], ["O", "4e", 0.1392, 0.1341, 0.5651], ["O", "4e", 0.1767, 0.6301, 0.5966], ["O", "4e", 0.1945, 0.1088, 0.9216], ["O", "4e", 0.1975, 0.6194, 0.909], ["O", "4e", 0.3533, 0.1754, 0.2495], ["O", "4e", 0.4929, 0.6273, 0.3907]], "relaxed_in": "r²SCAN", "starting_structure": "a measured one from the Crystallography Open Database", "slab": {"atoms": 80, "thickness_A": 27.3, "surface_cell": {"a": 5.71, "b": 8.14, "gamma": 90.0}}}, "values": {"surface_energy_J_per_m2": 0.21, "ionisation_energy_eV": 7.81, "electron_affinity_eV": 3.76, "ionisation_energy_hse06_eV": 8.59, "electron_affinity_hse06_eV": 3.48, "gap_at_face_eV": 3.88, "filled_surface_states_above_valence_top_eV": 0.17, "tensile_surface_stress_averaged_over_directions_N_per_m": 0.9, "outer_atoms_move_out_from_slab_middle_A": {"O": -0.25}}, "ground_state": {"method": "r²SCAN", "program": "dft", "energy_above_hull_meV_per_atom": 6, "magnetic_order": "none"}, "notes_on_the_results": {"notes": ["Another cut of this face gives 0.32 J/m²."]}, "run_times": {"this_property": ["The learned potential PET-OMat, first guess at the structure, which DFT may not use (40 atoms): 11 s on 4 vCPUs (AMD EPYC).", "The learned potential PET-OMat, screening and relaxations of candidate slabs, 4 runs: from 3.2 min (at most 128 atoms, 1 face) to 19 min (at most 128 atoms, 12 faces) on 16 vCPUs (AMD EPYC), summing to 37 min.", "r²SCAN relaxation in a fixed cell, 8 runs (cell with vacuum): from 22 s (40 atoms, 6 k-points, 9 steps) to 4.2 min (200 atoms, 4 k-points, 8 steps) on 16 vCPUs (AMD EPYC), summing to 11 min.", "r²SCAN single point, 14 runs: from 7 s (40 atoms, 6 k-points, cell with vacuum) to 2.3 min (200 atoms, 6 k-points, cell with vacuum) on 16 vCPUs (AMD EPYC), summing to 8.5 min.", "r²SCAN single point (40 atoms, 6 k-points, cell with vacuum): 38 s on 4 vCPUs (AMD EPYC).", "r²SCAN single point with band energies, 4 runs (cell with vacuum): from 57 s (80 atoms, 12 k-points, bands at 29 k-points) to 4.5 min (200 atoms, 6 k-points, bands at 14 k-points) on 16 vCPUs (AMD EPYC), summing to 8.7 min.", "r²SCAN single point with band energies, 2 runs (40 atoms, 12 k-points, bands at 1 k-point): 18 to 19 s each on 4 vCPUs (AMD EPYC).", "HSE06 single point with band energies (40 atoms, 12 k-points, bands at 4 k-points): 55 s on 16 vCPUs (AMD EPYC).", "HSE06 single point, 2 runs (40 atoms, 6 k-points, cell with vacuum): 5.6 to 12 min each on 16 vCPUs (AMD EPYC).", "HSE06 single point, 2 runs (cell with vacuum): 13 min (80 atoms, 3 k-points) and 56 min (120 atoms, 2 k-points) on 32 vCPUs.", "Together these used 59 vCPU-hours.", "These runs were for 4 cuts of its faces together."]}}